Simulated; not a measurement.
{"formula": "LiMgPtSb", "space_group": "F-43m", "property": "relaxed structure and formation energy", "method": {"name": "r²SCAN", "program": "our DFT code", "known_error": "On compounds other than oxides and halides in our tests, it missed measured formation enthalpies by 0.06 eV per atom and volumes by 1.6% on average. Its competing phases and elements may have used one too. Put on one zero, their energies agreed within 0.13 meV per atom in nine of ten, but about one magnetic run in fifty ended in another state."}, "notes": ["A learned potential took the relaxation's first steps, and DFT finished it. No distortion of lower symmetry was looked for, except any that an order of spins or orbitals brings, so the crystal may be unstable against one.", "The values with spin–orbit coupling rest on a further run, with no atom moved. All the others leave it out. In our tests on six compounds, our DFT code and VASP differed by 0.01 eV per atom on average in the coupling's effect on the formation energy.", "The hull is built from a list of measured and predicted phases of these elements, in the same method. Most of those were relaxed by a learned potential and then loosely by DFT, which in a few left the potential's cell as it was.", "In our tests the cohesive energies of 22 transition metals missed by 0.4 eV per atom on average, and a compound carries its elements' errors in proportion.", "The states at the Fermi level are averaged over about 0.1 eV.", "The formation energy is relative to bcc Li, hcp Mg, fcc Pt and rhombohedral Sb.", "Our list of phases has no other structure of this formula, so none was compared."], "values": {"formation_energy_eV_per_atom": -0.661, "energy_above_hull_meV_per_atom": 132, "cohesive_energy_eV_per_atom": 3.54, "band_gap_eV": 0.0, "states_at_fermi_level_per_eV_per_atom": 0.08, "unenhanced_sommerfeld_coefficient_mJ_per_K2_per_mol_of_atoms": 0.19, "density_g_per_cm3": 8.5, "volume_Å3_per_atom": 17.01, "magnetic_order": "none", "formation_energy_with_spin_orbit_eV_per_atom": -0.642, "band_gap_with_spin_orbit_eV": 0.0, "states_at_fermi_level_with_spin_orbit_per_eV_per_atom": 0.08, "dimensions_of_bonding": 3, "is_polar": false, "nearest_neighbours_Å": {"Li–Mg": 2.81, "Li–Sb": 2.81, "Mg–Pt": 2.81}, "neighbours": {"Li": "4 Mg at 2.81 Å, 4 Sb at 2.81 Å and 6 Pt at 3.24 Å", "Mg": "4 Li at 2.81 Å, 4 Pt at 2.81 Å and 6 Sb at 3.24 Å", "Pt": "4 Mg at 2.81 Å, 4 Sb at 2.81 Å and 6 Li at 3.24 Å", "Sb": "4 Li at 2.81 Å, 4 Pt at 2.81 Å and 6 Mg at 3.24 Å"}, "lowest_mixture_of_other_formulas": [{"formula": "MgPtSb", "space_group": "F-43m", "share_of_atoms": 0.5, "formation_energy_eV_per_atom": -0.787, "structure_is_from": "the Materials Project"}, {"formula": "Li3Sb", "space_group": "P6_3/mmc", "share_of_atoms": 0.333, "formation_energy_eV_per_atom": -0.742, "structure_is_from": "the Materials Project"}, {"formula": "MgPt", "space_group": "P4/mmm", "share_of_atoms": 0.167, "formation_energy_eV_per_atom": -0.912, "structure_is_by_analogy": true}], "energy_above_that_mixture_meV_per_atom": 132}, "structure": {"cell": {"a": 6.481}, "sites": [["Li", "4a", 0, 0, 0], ["Mg", "4c", 0.25, 0.25, 0.25], ["Pt", "4b", 0.5, 0.5, 0.5], ["Sb", "4d", 0.75, 0.75, 0.75]], "relaxed_in": "r²SCAN", "before_relaxation": {"source": "a calculated one from the Materials Project", "space_group": "F-43m", "cell": {"a": 6.539}, "sites": [["Li", "4a", 0, 0, 0], ["Mg", "4c", 0.25, 0.25, 0.25], ["Pt", "4b", 0.5, 0.5, 0.5], ["Sb", "4d", 0.75, 0.75, 0.75]]}}, "notes_on_the_results": {"notes": ["The relaxed crystal is itself among the listed phases, one from the Materials Project, and the Materials Project or the COD lists a sample in its space group.", "No moments survive from a start with parallel spins.", "Its electrons could fill whole bands, but these overlap the next by at least 0.91 eV."]}, "run_times": {"relaxation_and_ground_state": ["Our DFT code, r²SCAN single point, 3 runs (4 atoms): from 5 s (5×5×5 k-mesh, spin-polarised) to 10 s (8×8×8 k-mesh, spin-polarised, light settings) on 4 vCPUs (AMD EPYC), summing to 21 s.", "Our DFT code, r²SCAN relaxation, 2 runs (4 atoms, 4 steps): 8 s (8×8×8 k-mesh) and 17 s (15×15×15 k-mesh) on 4 vCPUs (AMD EPYC).", "Our DFT code, r²SCAN single point with band energies (4 atoms, 9×9×9 k-mesh, bands at 108 k-points): 11 s on 4 vCPUs (AMD EPYC).", "Our DFT code, r²SCAN single point with density of states (4 atoms, 2,000 k-points): 7 s on 4 vCPUs (AMD EPYC).", "Our DFT code, r²SCAN+SOC single point with density of states (4 atoms, 2,000 k-points): 8 s on 16 vCPUs (AMD EPYC).", "Together these used 6.4 vCPU-minutes."]}}